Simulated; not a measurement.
{"formula": "AgCdGaF6", "space_group": "P-31c", "property": "refractive index and optical absorption", "method": {"name": "r²SCAN by independent particles, moved to HSE06's gap, without excitons, local fields, phonons or spin–orbit coupling", "program": "dft", "known_error": "In our tests on 54 crystals with direct gaps over 1.2 eV, it missed the refractive index measured below the gap by 3% on average, while Abbe numbers were about a quarter too high, and absorption near the edge was often only half the measured."}, "notes": ["The onsets share the error of HSE06's gap. In our tests on 80 compounds of Cu or Ag, HSE06 missed the measured gap by 0.35 eV on average, and was usually too narrow.", "The remaining notes are on the crystal's structure and ground state.", "r²SCAN puts Cu's and Ag's filled d levels too high, so such a compound's gap is typically 1 to 2 eV too narrow, and can close."], "caution": "Some of these results are doubtful; see the notes after them.", "structure": {"cell": {"a": 5.596, "c": 9.547}, "sites": [["Ag", "2b", 0, 0, 0], ["Cd", "2c", "1/3", "2/3", 0.25], ["Ga", "2d", "2/3", "1/3", 0.25], ["F", "12i", 0.0449, 0.3918, 0.6391]], "relaxed_in": "r²SCAN", "starting_structure": "a calculated one from the Alexandria database"}, "values": {"refractive_index_at_long_wavelengths": 1.52, "electronic_permittivity": 2.32, "refractive_index_at_589_nm": 1.53, "refractive_index_at_589_nm_by_polarisation": {"across c": 1.54, "along c": 1.52}, "birefringence_at_long_wavelengths": 0.022, "birefringence_at_589_nm": 0.023, "abbe_number": 57, "onset_of_direct_absorption_at_1_per_μm_eV": 4.29, "onset_above_band_gap_eV": 0.62, "onset_of_direct_absorption_at_10_per_μm_eV": 7.24, "direct_absorption_at_589_nm_per_μm": 0, "efficiency_of_an_ideal_solar_cell_0.5_μm_thick_by_direct_absorption_percent": 0.0}, "ground_state": {"method": "r²SCAN", "program": "dft", "energy_above_hull_meV_per_atom": 39, "magnetic_order": "none"}, "notes_on_the_results": {"notes": ["Every transition is moved up by 1.56 eV, which makes the least direct gap 3.67 eV, as in HSE06. That is also its band gap.", "The transition across r²SCAN's least direct gap, at Γ, is forbidden or nearly so: its Kane energy 2|p|²/m is under 0.01 eV. The first transition at that point whose mean Kane energy is 1 eV or more lies 3.04 eV higher.", "Direct absorption that is under 1 per μm, but can still matter in a thick piece, begins at the least direct gap of 3.67 eV.", "The polarisations' onsets lie close together: their spread, from where one reaches 1 per μm to where all do, is 0.04 eV.", "Up to 11 eV, the mean ε₂, smoothed by 0.1 eV, has a peak of 1.4 at 10.8 eV.", "Spin–orbit coupling, which is left out, narrows the band gap by 0.08 eV, and may move the onsets by as much."]}, "run_times": {"this_property": ["HSE06 single point with band energies (18 atoms, 48 k-points, bands at 4 k-points): 71 s on 16 vCPUs (Intel Xeon).", "r²SCAN single point with independent-particle optics (18 atoms, 75 k-points, 150 bands, k·p interpolation between the k-points): 63 s on 4 vCPUs (Intel Xeon).", "r²SCAN single point with independent-particle optics (18 atoms, 75 k-points, 1 k-point for the optics, 27 empty bands): 16 s on 4 vCPUs (Intel Xeon).", "Together these used 24 vCPU-minutes."]}}